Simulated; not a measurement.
{"formula": "LaZnSn", "space_group": "P-6m2", "property": "relaxed structure and formation energy", "method": {"name": "r²SCAN", "program": "dft", "known_error": "On alloys and other crystals with few anions or none in our tests, it missed measured formation enthalpies by 0.05 eV per atom and volumes by 1.5% on average. Its competing phases and elements may have used any of our builds. Put on one zero, their energies agreed within 0.13 meV per atom in nine of ten, but about one magnetic run in fifty ended in another state."}, "notes": ["A learned potential took the relaxation's first steps, and DFT finished it. No distortion of lower symmetry was looked for, except any that an order of spins or orbitals brings, so the crystal may be unstable against one.", "The values with spin–orbit coupling rest on a further run, with no atom moved. All the others leave it out.", "The hull is built from a list of measured and predicted phases of these elements, in the same method. Most of those were relaxed by a learned potential and then loosely by DFT, which in a few left the potential's cell as it was.", "The states at the Fermi level are averaged over about 0.1 eV.", "The formation energy is relative to double hcp La, hcp Zn and grey Sn.", "r²SCAN puts grey tin, the reference for Sn, about 0.1 eV per atom too far below white tin, the metal (against the real difference in Mehl et al., arXiv:2010.07168). So a metal's formation energy can be about 0.1 eV too high for each Sn atom, as our fit to measured intermetallics also finds, with a wide scatter. That changes its energy above the hull only where elemental Sn is a competing phase."], "structure": {"cell": {"a": 4.512, "c": 4.498}, "sites": [["La", "1a", 0, 0, 0], ["Zn", "1d", "1/3", "2/3", 0.5], ["Sn", "1f", "2/3", "1/3", 0.5]], "relaxed_in": "r²SCAN", "before_relaxation": {"source": "a guess, made by putting other elements into a structure that a learned potential had relaxed, and scaling its cell", "space_group": "P-6m2", "cell": {"a": 4.46, "c": 4.648}, "sites": [["La", "1a", 0, 0, 0], ["Zn", "1d", "1/3", "2/3", 0.5], ["Sn", "1f", "2/3", "1/3", 0.5]]}}, "values": {"formation_energy_eV_per_atom": -0.725, "energy_above_hull_meV_per_atom": 45, "cohesive_energy_eV_per_atom": 3.61, "band_gap_eV": 0.0, "states_at_fermi_level_per_eV_per_atom": 0.56, "unenhanced_sommerfeld_coefficient_mJ_per_K2_per_mol_of_atoms": 1.32, "density_g_per_cm3": 6.76, "volume_Å3_per_atom": 26.43, "magnetic_order": "none", "formation_energy_with_spin_orbit_eV_per_atom": -0.727, "band_gap_with_spin_orbit_eV": 0.0, "states_at_fermi_level_with_spin_orbit_per_eV_per_atom": 0.56, "dimensions_of_bonding": 3, "is_polar": false, "nearest_neighbours_Å": {"Zn–Sn": 2.6, "La–Zn": 3.44}, "neighbours": {"La": "6 Zn at 3.44 Å and 6 Sn at 3.44 Å", "Zn": "3 Sn at 2.60 Å and 6 La at 3.44 Å", "Sn": "3 Zn at 2.60 Å and 6 La at 3.44 Å"}, "lowest_mixture_of_other_formulas": [{"formula": "La2Zn5Sn", "space_group": "Cmcm", "share_of_atoms": 0.533, "formation_energy_eV_per_atom": -0.521, "structure_is_from": "the Materials Project"}, {"formula": "La3Sn4", "space_group": "Cmcm", "share_of_atoms": 0.467, "formation_energy_eV_per_atom": -0.861, "structure_is_from": "the Materials Project"}], "energy_above_that_mixture_meV_per_atom": -45}, "notes_on_the_results": {"notes": ["The crystal lies 45 meV per atom above another structure of this formula, one from the Materials Project in space group P6_3/mmc. That structure has a formation energy of −0.770 eV per atom and 26.3 Å³ per atom, and is listed with 12 atoms in its primitive cell. On its own mesh of k-points, that structure's gap is zero in r²SCAN. The Materials Project or the COD lists a sample in that space group.", "No lower state came from starting with parallel or opposed spins."]}, "run_times": {"relaxation_and_ground_state": ["The learned potential PET-MAD, first guess at the structure, which DFT may not use (3 atoms): 10 s on 4 vCPUs (Intel Xeon).", "r²SCAN single point, 8 runs: from 5 s (3 atoms, 8×8×8 k-mesh, light settings) to 21 s (6 atoms, 256 k-points, spin-polarised, light settings) on 4 vCPUs (Intel Xeon), summing to 1.7 min.", "r²SCAN relaxation (3 atoms, 576 k-points, 4 steps): 14 s on 4 vCPUs (Intel Xeon).", "r²SCAN relaxation (3 atoms, 15×15×15 k-mesh, 4 steps): 6 s on 16 vCPUs (AMD EPYC).", "r²SCAN single point with band energies (3 atoms, 9×9×9 k-mesh, bands at 236 k-points): 11 s on 4 vCPUs (Intel Xeon).", "r²SCAN single point with density of states (3 atoms, 13×13×13 k-mesh): 11 s on 4 vCPUs (Intel Xeon).", "r²SCAN+SOC single point with density of states (3 atoms, 13×13×13 k-mesh): 6 s on 16 vCPUs (AMD EPYC).", "Together these used 13 vCPU-minutes."]}}